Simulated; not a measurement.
{"formula": "Zr2CuAl3", "space_group": "P6/mmm", "property": "Bader charges", "method": {"name": "r²SCAN, with Bader's analysis of the density", "program": "our DFT code", "known_error": "In our tests on over 100 crystals, our DFT code's and VASP's mean charges of an element differed by 0.01 e in the median, and by about 0.3 e at most, in perchlorates, where our DFT code's match a calculation with all the electrons."}, "notes": ["Sites are numbered by element in the order of the structure's list, and are given only where an element's atoms differ by 0.05 e or more.", "A Bader charge is not an oxidation state: in a salt it's usually smaller, and in an alloy it also counts how the atoms share the space.", "Our own script averages the atoms' charges, and gives any maximum of the density on a bond between two like atoms of a non-metal or metalloid to those atoms.", "Electrons between the atoms, as in an electride, count as an atom's unless the density has a maximum there."], "structure": {"cell": {"a": 8.651, "c": 3.224}, "sites": [["Zr", "1a", 0, 0, 0], ["Zr", "3f", 0.5, 0, 0], ["Cu", "2d", "1/3", "2/3", 0.5], ["Al", "6m", 0.1715, 0.343, 0.5]], "relaxed_in": "r²SCAN", "starting_structure": "a calculated one from the Alexandria database"}, "values": {"mean_charges_e": {"Zr": 1.22, "Cu": -1.61, "Al": -0.28}, "charges_of_unlike_sites_e": {"Zr1": 1.13, "Zr2": 1.25}, "mean_basin_volumes_Å3": {"Zr": 16.0, "Cu": 20.5, "Al": 17.3}}, "ground_state": {"method": "r²SCAN", "program": "our DFT code", "energy_above_hull_meV_per_atom": 67, "magnetic_order": "none"}, "notes_on_the_results": {"notes": ["The remaining notes are on the crystal's structure and ground state.", "The crystal lies 67 meV per atom above another structure of this formula, one built by analogy with a form of Hf₂CuAl₃, in space group R-3m."]}, "run_times": {"this_property": ["Our DFT code, r²SCAN single point with Bader charges (12 atoms, 540 k-points): 65 s on 4 vCPUs (Intel Xeon)."]}}